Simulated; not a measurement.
{"material": "amorphous C₇₂Si₂₁H₇ at 1.979 g/cm³", "nominal_atomic_percent": {"C": 72.0, "H": 7.0, "Si": 21.0}, "how_its_cells_were_made": "Learned potentials (NEPs) cooled 6 melts of about 105 atoms (starting temperature 3700 to 4000 K) at 32 to 140 K/ps, at the stated density. Of several coolings of each, the amorphous one of lowest energy was annealed by the learned potential PET-MAD. The amorphous ones were 6 from NEP89. VASP, in r²SCAN+rVV10 without spin, then relaxed each glass's atoms at 0 K. Springs hindered gas molecules from forming while it was hot. The density is an input. So fast a quench leaves far more dangling bonds than a real film has, and the composition may really crystallise or unmix.", "cell": "Number 4 of 6. One cell's values scatter about the glass's.", "atoms_in_the_cell": {"C": 76, "H": 8, "Si": 22}, "structure": {"method": "A learned potential's quench, last relaxed in r²SCAN+rVV10 by our DFT code.", "cubic_cell_side_angstrom": 10.889, "positions_angstrom": {"C": [[10.36, 10.88, 8.41], [7.17, 5.98, 0.04], [8.79, 3.28, 7.73], [4.11, 0.24, 3.55], [4.47, 6.11, 4.28], [8.69, 7.3, 9.7], [6.24, 8.06, 9.29], [7.23, 6.81, 9.61], [9.4, 6.6, 10.69], [10.13, 3.79, 7.73], [2.67, 9.12, 2.81], [4.84, 5.08, 10.87], [4.89, 4.74, 9.45], [9.99, 3.92, 5.23], [8.15, 2.53, 4.26], [7.21, 5.42, 3.01], [0.01, 0.84, 1.27], [10.01, 3.75, 2.01], [3.34, 7.0, 3.71], [0.02, 3.82, 8.93], [8.71, 3.32, 5.29], [8.45, 5.84, 0.53], [5.68, 4.25, 7.02], [10.33, 3.41, 10.23], [0.78, 6.27, 1.06], [8.85, 10.79, 8.29], [5.25, 8.79, 10.27], [3.59, 5.03, 0.72], [1.39, 4.04, 8.77], [3.37, 4.24, 7.55], [10.71, 4.1, 6.44], [6.93, 9.32, 8.71], [8.6, 2.33, 8.8], [6.98, 5.82, 8.48], [10.58, 10.51, 9.83], [10.76, 3.92, 0.61], [1.01, 4.86, 0.7], [3.69, 4.26, 8.94], [3.82, 5.1, 5.27], [4.82, 10.42, 4.48], [10.26, 9.08, 9.97], [1.79, 8.45, 1.86], [6.6, 0.8, 8.43], [9.01, 8.47, 4.23], [10.82, 1.07, 2.6], [6.1, 0.15, 4.94], [3.34, 8.4, 3.81], [0.12, 8.36, 0.05], [1.2, 4.29, 6.33], [9.32, 2.39, 9.98], [7.98, 1.01, 8.43], [1.12, 9.07, 0.78], [4.8, 5.48, 2.84], [4.26, 9.03, 4.85], [10.68, 7.0, 0.31], [9.17, 8.54, 9.26], [6.01, 5.44, 0.71], [0.47, 0.18, 7.5], [4.28, 4.55, 6.5], [9.95, 6.22, 3.33], [6.06, 10.41, 8.49], [3.62, 5.43, 2.08], [7.21, 10.25, 4.94], [8.31, 9.49, 8.6], [2.97, 10.59, 2.71], [1.7, 7.02, 1.87], [6.0, 5.37, 2.16], [6.54, 3.37, 6.36], [5.27, 9.25, 0.66], [1.96, 4.17, 7.46], [8.0, 3.35, 6.57], [2.45, 4.16, 9.7], [2.66, 6.35, 2.68], [9.61, 7.36, 3.81], [5.95, 4.92, 8.4], [2.33, 4.63, 0.13]], "H": [[10.65, 1.77, 5.38], [5.94, 1.67, 8.48], [7.33, 6.46, 3.36], [7.85, 8.38, 1.08], [3.94, 6.68, 8.11], [3.66, 9.22, 5.76], [7.64, 5.9, 7.62], [7.06, 4.85, 3.93]], "Si": [[4.17, 10.79, 1.01], [9.04, 10.15, 4.9], [1.47, 0.7, 3.6], [9.16, 2.07, 2.76], [0.14, 0.35, 5.63], [4.96, 7.7, 7.77], [6.84, 9.22, 1.77], [4.3, 9.74, 8.8], [5.55, 1.84, 0.9], [2.38, 0.4, 7.65], [7.56, 0.65, 1.47], [8.83, 5.2, 2.17], [6.39, 2.14, 4.8], [9.44, 0.8, 0.08], [7.12, 8.6, 4.1], [10.83, 4.57, 3.64], [2.07, 4.59, 4.73], [2.67, 2.66, 3.74], [1.14, 10.8, 0.11], [4.76, 1.99, 3.11], [5.43, 7.54, 5.31], [3.07, 0.63, 9.91]]}}, "density": {"method": "It's an input.", "g_per_cm3": 1.98}, "pressure": {"method": "The static pressure at that density, in r²SCAN+rVV10 by our DFT code.", "known_error": "It was within 1.5 GPa of VASP's in 19 films. It depends on the quench, and isn't a prediction of a deposited film's stress.", "gpa": -3.5}, "thermal_conductivity": {"method": "Calculated by the harmonic theory of Allen and Feldman, in r²SCAN+rVV10 without spin, by our plane-wave PAW DFT code. That relaxed the cell's atoms again at its volume, to 0.003 eV/Å, and found its force constants by perturbation theory, at 500 eV and the k-point (¼, ¼, ¼). They were interpolated to 4×4×4 wavevectors. The long-ranged forces of the Born charges are left out in this cell, where the filled and empty levels at that k-point, which may be a defect's, lie within 0.5 eV, and the levels there are smeared by 0.05 eV. A mode's diffusivity sums its couplings to the others by the heat flux, and we gave that sum's delta function a Gaussian's standard deviation of 2.1 meV, which is four spacings of the lower half of the modes. The modes have Bose–Einstein statistics, and the structure is frozen at every temperature. Anharmonicity, the long free paths of sound waves, any electrons' heat and a film's interfaces are left out.", "known_error": "It failed its check, and can read far too low. For 17 films of silicon nitride, silicon and carbon at room temperature, it gave a median 0.7 of the measured value, and 0.4 to 1.0 for eight in ten. It told them apart no better than one constant does. Hydrogenated silicon came out at a third of the measured value, and a bulk diamond-like carbon at under a tenth. Three carbon films read 0.8 to 1.5 at room temperature, and 0.4 to 0.9 at 100 K.", "at_300_k_w_per_m_k": 0.925, "along_x_y_and_z_at_300_k_w_per_m_k": [1.24, 0.644, 0.887], "by_temperature_w_per_m_k": {"100 K": 0.338, "150 K": 0.536, "200 K": 0.697, "250 K": 0.825, "300 K": 0.925, "400 K": 1.07, "500 K": 1.15, "600 K": 1.21}}, "run_times": ["r²SCAN+rVV10 relaxation, perturbation theory and Allen–Feldman sums in our DFT code (106 atoms): 510 s on 16 vCPUs (AMD EPYC)."]}